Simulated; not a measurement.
{"formula": "Cs2PuAs2O6", "space_group": "C2/m", "property": "effective masses", "method": {"name": "r²SCAN+rVV10 without spin–orbit coupling or phonons, as the bare bands' conductivity masses, averaged over each edge's carriers at 300 K", "program": "The DFT code and BoltzTraP2 26.3.1"}, "notes": ["The layers lie in the ab plane.", "A carrier's mass is the harmonic mean over directions.", "The distance to the next band is the least at one k-point, among the states within 0.1 eV of the edge.", "The moments are held in their order, which a real crystal may have lost at 300 K. Another order, even of nearly the same energy, can halve or double a heavy mass.", "Values are capped at 50 mₑ. A heavier mass is only rough, and the interpolation's noise can make it far too light.", "In reality an actinide's 5f bands are much changed by spin–orbit coupling and by correlation, which are left out, so the figures for any edge that is made of them are only a rough guide.", "The remaining notes are on the crystal's structure and ground state.", "A partly filled 5f shell has several states in r²SCAN, and a calculation can end in one that is up to 0.1 eV per atom above the lowest, with another gap and another ranking of the magnetic orders.", "r²SCAN puts the filled 5f levels of plutonium too high and the empty ones too low, so the real gap may be much wider than r²SCAN's, as it was by 1.5 to 2 eV in our tests of three dioxides.", "With spin–orbit coupling a gap in r²SCAN+rVV10 is usually too narrow, so it needn't be nearer the real one than the gap without.", "r²SCAN+rVV10 can choose the wrong magnetic order, or give one to a crystal that really has none."], "caution": "Some of these results are doubtful; see the notes after them.", "structure": {"cell": {"a": 10.482, "b": 6.053, "c": 8.9, "beta": 127.01}, "sites": [["Cs", "4i", 0.2073, 0, 0.7499], ["Pu", "2a", 0, 0, 0], ["As", "4i", 0.4758, 0, 0.2761], ["O", "4i", 0.2659, 0, 0.1568], ["O", "8j", 0.0016, 0.2718, 0.8306]], "relaxed_in": "r²SCAN+rVV10", "starting_structure": "a calculated one from the Alexandria database"}, "values": {"electron_mass_mₑ": 8.0, "electron_masses_by_direction_mₑ": {"along a": 3.9, "along b": 8.7, "normal to the ab plane": "over 50"}, "electron_mass_within_layers_mₑ": 5.4, "electron_density_of_states_mass_mₑ": 6.4, "effective_density_of_conduction_states_at_300_K_per_cm3": 4.1e+20, "distance_to_the_next_conduction_band_of_its_spin_eV": 0.18, "hole_mass_mₑ": 3.3, "hole_masses_by_direction_mₑ": {"along a": 1.9, "along b": 2.8, "normal to the ab plane": 37}, "hole_mass_within_layers_mₑ": 2.3, "hole_density_of_states_mass_mₑ": 5.1, "effective_density_of_valence_states_at_300_K_per_cm3": 2.9e+20, "distance_to_the_next_valence_band_of_its_spin_eV": 0.0}, "ground_state": {"method": "r²SCAN+rVV10", "program": "dft", "energy_above_hull_meV_per_atom": 84, "magnetic_order": "antiferromagnetic", "kind_of_order_is_decided_in_this_method": false}, "notes_on_the_results": {"notes": ["Electrons: 3.87 mₑ along a, 8.72 along b and over 99000 normal to the ab plane, with a harmonic mean of 8.04. Within the layers the mass runs from 3.87 mₑ along a to 8.72 along b, with a harmonic mean of 5.36. Their density-of-states mass, with all bands and valleys, is 6.44 mₑ. At the edge's own wavevector, the next band of its spin lies 0.20 eV higher. Among the states within 0.1 eV of the edge, that vertical distance falls to about 0.18 eV.", "HSE06 puts a band edge in another valley, so the masses may differ from these.", "The gap of these bands, 1.14 eV, is well under HSE06's, 2.63, so their edges may be other states than the real ones, or have other shapes.", "The magnetic cell is twice as large as the crystal's primitive cell. That folds the bands, so the next band can be the same one, brought from another wavevector.", "The remaining notes are on the crystal's structure and ground state.", "The ground state's moments on plutonium are the spins alone, without the orbital moments that spin–orbit coupling brings. The real moments on plutonium, and their order, may be quite different, or they may vanish.", "The magnetic order is undecided, since the lowest states are too close to rank with confidence.", "The gap depends on the order: in r²SCAN+rVV10 and on the same k-points, another state, with a net moment of 4.0 μB per formula unit, has a gap that is 0.06 eV narrower."], "on_the_method": {"known_error": "We have no test on magnets or on bands as narrow as its electrons' and holes', whose masses depend strongly on the functional, and whose real carriers often hop as small polarons."}}, "run_times": {"this_property": ["r²SCAN+rVV10 single point with band energies, 6 runs (22 atoms, 108 k-points, spin-polarised): from 61 s (bands at 1 k-point) to 9.9 min (bands at 320 k-points) on 16 vCPUs, summing to 22 min.", "BoltzTraP2, band interpolation and Boltzmann transport (22 atoms, 12 bands, 519 irreducible k-points): 6 s on 4 vCPUs (AMD EPYC).", "Together these used 5.8 vCPU-hours."]}}